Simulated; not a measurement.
{"formula": "Mn5Co", "space_group": "Cmmm", "property": "phonon spectrum", "method": {"name": "harmonic phonons by finite displacements in r²SCAN", "program": "The DFT code for the forces and phonopy 4.13 for the dynamical matrices, with our own scripts for the force constants, their interpolation and the sums", "known_error": "In our tests on crystals that r²SCAN makes magnetic metals, the highest optical frequency at Γ, without any longitudinal shift, was typically 4% from the measured one and at worst 19% (12 crystals), but it gave a stable ferromagnet (hcp Co) a large imaginary mode in two programs. Those tests had phonopy's usual interpolation, and not this one, which hasn't been tested against measurement. It's least sure for the softest sound waves, which it can make too stiff or too soft, and so for the displacements, above all in layers, chains or molecules."}, "notes": ["The force constants are from frozen waves at 12 distinct wavevectors, on a superlattice that is at least 12 Å across.", "The electrons are smeared by 0.15 eV, which weakens any anomaly that comes from the Fermi surface.", "The sums over the modes are given whether or not the crystal survives to each temperature, and leave out anharmonicity, thermal expansion, the electrons' part and the spins' part.", "The k-points can move a metal's low modes far: in our tests a denser mesh raised one by half in one metal, and made a large imaginary one real in another.", "An instability that the Fermi surface causes between the calculated wavevectors could be missed, as could a weak one to a uniform strain.", "The Debye temperature is that of a Debye spectrum with the same mean frequency, and can lie far from the usual one, which rests on the sound waves.", "Wavevectors q are in the reciprocal axes of the conventional cell. After ≡ comes the shortest equivalent one.", "The remaining notes are on the crystal's structure and ground state.", "r²SCAN puts the magnetic metals Cr, Fe and Co too low in energy beside many of their compounds, so one that has been made can seem unstable, most of all where that element is among its competing phases.", "r²SCAN can give a metal moments that are too large, or that the real one lacks, and can choose the wrong order.", "r²SCAN's large moments on Mn made several metals' volumes over 5% too large in our tests."], "caution": "The crystal's structure or ground state is in some doubt; see the notes after the results.", "structure": {"cell": {"a": 4.245, "b": 9.043, "c": 4.244}, "sites": [["Mn", "2a", 0, 0, 0], ["Mn", "4i", 0, 0.3375, 0], ["Mn", "4j", 0, 0.1666, 0.5], ["Co", "2c", 0.5, 0, 0.5]], "relaxed_in": "r²SCAN", "starting_structure": "a calculated one from the Alexandria database"}, "values": {"has_imaginary_modes": false, "highest_frequency_cm-1": 260, "optical_frequencies_at_gamma_cm-1": [111, 153, 174, 177, 185, 192, 203, 206, 206, 210, 220, 225, 227, 228, 251], "frequencies_at_zone_boundary_cm-1": {"q = (0, 0, 1/2)": [59, 71, 131, 131, 135, 138, 146, 164, 183, 186, 204, 207, 208, 218, 225, 227, 229, 239], "q = (1/2, 1/2, 0)": [93, 95, 118, 131, 132, 136, 162, 174, 178, 188, 189, 197, 221, 223, 225, 226, 228, 235], "q = (1/2, 1/2, 1/2)": [93, 105, 138, 151, 154, 154, 161, 169, 172, 181, 182, 188, 215, 216, 229, 229, 246, 260], "q = (1, 0, 0) ≡ (0, 1, 0)": [103, 124, 126, 130, 133, 135, 161, 166, 174, 175, 194, 201, 225, 225, 229, 232, 241, 253], "q = (1, 0, 1/2) ≡ (0, 1, 1/2)": [114, 119, 122, 131, 138, 140, 143, 161, 176, 188, 204, 206, 212, 217, 220, 220, 230, 238]}, "dispersion_cm-1": {"(ζ, 0, 0)": {"ζ = 0": [0, 0, 0, 111, 153, 174, 177, 185, 192, 203, 205, 206, 210, 220, 225, 227, 228, 251], "ζ = 1/4*": [27, 75, 99, 137, 147, 159, 166, 172, 175, 186, 194, 205, 210, 224, 224, 228, 237, 244], "ζ = 1/2": [62, 113, 129, 134, 134, 143, 152, 152, 181, 183, 207, 208, 214, 215, 218, 228, 232, 233], "ζ = 3/4*": [92, 95, 106, 129, 138, 144, 148, 169, 179, 191, 214, 216, 217, 218, 222, 230, 233, 235], "ζ = 1": [103, 124, 126, 130, 133, 135, 161, 166, 174, 175, 194, 201, 225, 225, 229, 232, 241, 253]}, "(0, ζ, 0)": {"ζ = 0": [0, 0, 0, 111, 153, 174, 177, 185, 192, 203, 205, 206, 210, 220, 225, 227, 228, 251], "ζ = 1/4*": [36, 36, 39, 116, 142, 177, 183, 187, 191, 195, 196, 208, 215, 218, 219, 231, 236, 249], "ζ = 1/2": [70, 70, 75, 126, 128, 176, 177, 178, 186, 198, 200, 201, 204, 224, 225, 236, 244, 245], "ζ = 3/4*": [98, 101, 107, 116, 139, 158, 163, 175, 176, 184, 195, 203, 213, 228, 230, 236, 240, 251], "ζ = 1": [103, 124, 126, 130, 133, 135, 161, 166, 174, 175, 194, 201, 225, 225, 229, 232, 241, 253]}, "(0, 0, ζ)": {"ζ = 0": [0, 0, 0, 111, 153, 174, 177, 185, 192, 203, 205, 206, 210, 220, 225, 227, 228, 251], "ζ = 1/8*": [14, 38, 51, 109, 148, 159, 175, 192, 199, 202, 202, 202, 206, 223, 225, 226, 232, 247], "ζ = 1/4*": [29, 74, 100, 100, 140, 143, 167, 177, 186, 202, 207, 211, 213, 218, 223, 229, 233, 239], "ζ = 3/8*": [46, 85, 106, 133, 135, 149, 153, 158, 171, 202, 208, 211, 214, 220, 221, 222, 230, 239], "ζ = 1/2": [59, 71, 131, 131, 135, 138, 146, 164, 183, 186, 204, 207, 208, 218, 225, 227, 229, 239]}}, "density_of_states": {"bin_width_cm-1": 20, "percent_of_modes": [0, 0, 1, 2, 4, 7, 10, 11, 14, 13, 12, 20, 5]}, "mean_frequency_cm-1": 176, "mean_frequency_by_element_cm-1": {"Mn": 175, "Co": 185}, "debye_temperature_of_the_mean_frequency_K": 338, "widest_gap_cm-1": 0, "zero_point_energy_meV_per_atom": 32.8, "vibrational_free_energy_meV_per_atom": {"50 K": 33, "100 K": 30, "200 K": 13, "298 K": -14, "600 K": -140, "1000 K": -367}, "vibrational_entropy_J_per_K_mol_atoms": {"50 K": 2.0, "100 K": 8.9, "200 K": 22.0, "298 K": 31.0, "600 K": 47.8, "1000 K": 60.5}, "isochoric_heat_capacity_J_per_K_mol_atoms": {"50 K": 5.3, "100 K": 15.0, "200 K": 21.7, "298 K": 23.4, "600 K": 24.5, "1000 K": 24.8}, "isochoric_specific_heat_at_298_K_J_per_g_K": 0.421, "mean_on_site_force_constant_N_per_m": {"Mn": 106, "Co": 126}, "rms_displacement_along_one_axis_at_298_K_Å": {"Mn": 0.084, "Co": 0.077}, "rms_displacement_along_one_axis_at_0_K_Å": {"Mn": 0.045, "Co": 0.042}, "rms_displacement_by_axis_at_298_K_Å": {"Mn": {"a": 0.084, "b": 0.083, "c": 0.085}, "Co": {"a": 0.078, "b": 0.075, "c": 0.077}}}, "ground_state": {"method": "r²SCAN", "program": "dft", "energy_above_hull_meV_per_atom": 52, "magnetic_order": "antiferromagnetic"}, "notes_on_the_results": {"notes": ["For the interpolation, each force constant is shared among its pair's periodic images, with weights that fall as the seventh power of their distance, and the shares are then adjusted to meet Born and Huang's conditions of rotational invariance and zero stress. That leaves the modes at the superlattice's own wavevectors as they were calculated.", "The zone's boundary is listed only where a wave doubles the cell. The softest mode there has 73% of its kinetic energy on Mn and 27% on Co, and moves the atoms mostly along a. Mn moves furthest.", "The spectrum has no gap wider than 6 cm⁻¹.", "The forces are those of its calculated antiferromagnetic order at 0 K.", "The dispersion's lines are in the reciprocal axes of the conventional cell, and run from Γ up to the wave that doubles the primitive cell. A point with * is interpolated, which is least sure for the lowest branches, and can make a real mode imaginary, or an imaginary one real.", "The remaining notes are on the crystal's structure and ground state.", "The crystal's relaxation moved far from the starting structure."]}, "run_times": {"this_property": ["r²SCAN single point, 61 runs (spin-polarised): from 23 s (12 atoms, 512 k-points) to 20 min (48 atoms, 128 k-points) on 16 vCPUs, summing to 5.0 h.", "phonopy, phonon spectrum and thermal properties from given force constants (6 atoms): 2 s on 4 vCPUs (Intel Xeon).", "phonopy, phonon spectrum and thermal properties from given force constants (6 atoms): 2 s on 1 vCPU (Intel Xeon).", "phonopy, phonon density of states from given force constants (6 atoms): 1 s on 1 vCPU (Intel Xeon).", "phonopy, phonon dispersion from given force constants (6 atoms): 1 s on 1 vCPU (Intel Xeon).", "Together these used 80 vCPU-hours."]}}